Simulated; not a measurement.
{"formula": "BaSrCaAg", "space_group": "P4mm", "property": "Bader charges", "method": {"name": "r²SCAN, with Bader's analysis of the density", "program": "our DFT code", "known_error": "In our tests on over 100 crystals, our DFT code's and VASP's mean charges of an element differed by 0.01 e in the median, and by about 0.3 e at most, in perchlorates, where our DFT code's match a calculation with all the electrons."}, "notes": ["A Bader charge is not an oxidation state: in a salt it's usually smaller, and in an alloy it also counts how the atoms share the space.", "Our own script averages the atoms' charges, and gives any maximum of the density on a bond between two like atoms of a non-metal or metalloid to those atoms.", "Electrons between the atoms, as in an electride, count as an atom's unless the density has a maximum there."], "values": {"mean_charges_e": {"Ba": 0.82, "Sr": 0.33, "Ca": 0.55, "Ag": -1.69}, "mean_basin_volumes_Å3": {"Ba": 38.8, "Sr": 47.2, "Ca": 33.6, "Ag": 45.5}}, "structure": {"cell": {"a": 4.001, "c": 10.314}, "sites": [["Ba", "1a", 0, 0, 0], ["Sr", "1b", 0.5, 0.5, 0.3482], ["Ca", "1a", 0, 0, 0.6437], ["Ag", "1b", 0.5, 0.5, 0.7917]], "relaxed_in": "r²SCAN", "starting_structure": "a calculated one from the Alexandria database"}, "ground_state": {"method": "r²SCAN", "program": "our DFT code", "energy_above_hull_meV_per_atom": 60, "magnetic_order": "none"}, "run_times": {"this_property": ["Our DFT code, r²SCAN single point with Bader charges (4 atoms, 1,296 k-points): 22 s on 4 vCPUs (AMD EPYC)."]}}